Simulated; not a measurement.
{"formula": "Y2Sc6Zr", "space_group": "P-62m", "property": "relaxed structure and formation energy", "method": {"name": "r²SCAN", "program": "dft", "known_error": "On alloys and other crystals with few anions or none in our tests, it missed measured formation enthalpies by 0.05 eV per atom and volumes by 1.5% on average. Its competing phases and elements may have used any of our builds. Put on one zero, their energies agreed within 0.13 meV per atom in nine of ten, but about one magnetic run in fifty ended in another state."}, "notes": ["A learned potential took the relaxation's first steps, and DFT finished it. No distortion of lower symmetry was looked for, except any that an order of spins or orbitals brings, so the crystal may be unstable against one.", "The hull is built from a list of measured and predicted phases of these elements, in the same method. Most of those were relaxed by a learned potential and then loosely by DFT, which in a few left the potential's cell as it was.", "In our tests the cohesive energies of 22 transition metals missed by 0.4 eV per atom on average, and a compound carries its elements' errors in proportion.", "The states at the Fermi level are averaged over about 0.1 eV.", "A label such as Sc1 counts that element's sites, in the structure's order.", "The formation energy is relative to hcp Y (ferromagnetic in r²SCAN, unlike the real metal; the moments lower that metal by about 40 meV per Y atom), hcp Sc (ferromagnetic in r²SCAN, unlike the real metal; the moments lower that metal by about 40 meV per Sc atom) and ω-Zr (lower in r²SCAN than its usual form).", "Our list of phases has no other structure of this formula, so none was compared.", "r²SCAN can give a metal moments that are too large, or that the real one lacks, and can choose the wrong order."], "caution": "Some of these results are doubtful; see the notes after them.", "values": {"formation_energy_eV_per_atom": 0.078, "energy_above_hull_meV_per_atom": 80, "cohesive_energy_eV_per_atom": 4.16, "band_gap_eV": 0.0, "states_at_fermi_level_per_eV_per_atom": 1.2, "unenhanced_sommerfeld_coefficient_mJ_per_K2_per_mol_of_atoms": 2.84, "density_g_per_cm3": 3.78, "volume_Å3_per_atom": 26.28, "magnetic_order": "ferrimagnetic", "kind_of_order_is_decided_in_this_method": true, "net_moment_μB_per_formula_unit": 0.04, "dimensions_of_bonding": 3, "is_polar": false, "nearest_neighbours_Å": {"Sc–Zr": 3.07, "Y–Sc": 3.21}, "neighbours": {"Y": "9 Sc (3 at 3.21 and 6 at 3.44 Å) and 2 Y at 3.29 Å", "Sc1": "2 Zr at 3.18 Å, 2 Y at 3.21 Å and 8 Sc (2 at 3.29, 4 at 3.35 and 2 at 3.70 Å) [anticuboctahedron]", "Sc2": "1 Zr at 3.07 Å, 8 Sc (2 at 3.29, 4 at 3.35 and 2 at 3.70 Å) and 4 Y at 3.44 Å", "Zr": "9 Sc (3 at 3.07 and 6 at 3.18 Å) and 2 Zr at 3.29 Å"}, "lowest_mixture_of_other_formulas": [{"formula": "Sc", "share_of_atoms": 0.653}, {"formula": "Y", "share_of_atoms": 0.222}, {"formula": "ScZr8", "space_group": "P6/mmm", "share_of_atoms": 0.125, "formation_energy_eV_per_atom": -0.02, "structure_is_by_analogy": true}], "energy_above_that_mixture_meV_per_atom": 80}, "structure": {"cell": {"a": 9.115, "c": 3.287}, "sites": [["Y", "2c", "1/3", "2/3", 0], ["Sc", "3f", 0.2986, 0, 0], ["Sc", "3g", 0.6627, 0, 0.5], ["Zr", "1b", 0, 0, 0.5]], "relaxed_in": "r²SCAN", "before_relaxation": {"source": "a calculated one from the Alexandria database", "space_group": "P-62m", "cell": {"a": 9.021, "c": 3.301}, "sites": [["Y", "2c", "1/3", "2/3", 0], ["Sc", "3f", 0.2962, 0, 0], ["Sc", "3g", 0.6578, 0, 0.5], ["Zr", "1b", 0, 0, 0.5]]}}, "notes_on_the_results": {"notes": ["In its magnetic order, a distortion shifts atoms by up to 0.02 Å, which is averaged out in the structure that is given."]}, "run_times": {"relaxation_and_ground_state": ["The learned potential PET-MAD, first guess at the structure, which DFT may not use (9 atoms): 13 s on 4 vCPUs (AMD EPYC).", "r²SCAN single point, 12 runs (9 atoms): from 19 s (300 k-points, light settings) to 88 s (300 k-points, spin-polarised, light settings) on 4 vCPUs (AMD EPYC), summing to 8.6 min.", "r²SCAN single point, 7 runs (spin-polarised): from 20 s (18 atoms, 150 k-points, light settings) to 3.4 min (18 atoms, 216 k-points, light settings) on 16 vCPUs (AMD EPYC), summing to 8.8 min.", "r²SCAN relaxation, 3 runs (9 atoms): from 16 s (540 k-points, 3 steps) to 61 s (176 k-points, spin-polarised, 5 steps) on 16 vCPUs (AMD EPYC), summing to 1.7 min.", "r²SCAN single point with band energies (9 atoms, 384 k-points, bands at 164 k-points, spin-polarised): 64 s on 16 vCPUs (AMD EPYC).", "Together these used 3.7 vCPU-hours."]}}